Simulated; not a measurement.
{"series": "Core levels after adsorption of the dimethylaminosilanes on bare amorphous InGaZnO₄", "what_changes": "the number of amino groups", "about": "These values are gathered from the members' own records, and the series may have further members that aren't given here. A pair of members is compared in the methods that have both. The methods disagree on it if two put it in opposite orders, each by more than any stated margin, and it's otherwise too close to tell if one is within that margin. Signs are counted likewise. A percentage is null where the mean size is within the margin. Agreement between methods doesn't show that they're right.", "quantities": [{"quantity": "Si 2p3/2 binding energy from the clean face's vacuum level, in eV", "methods_and_checks": ["Plane-wave PAW DFT in VASP 6.6.1, as the difference of total energies with and without a core hole, corrected on a surface for the hole's periodic images. Each functional takes the same structure, which r²SCAN+rVV10 in our DFT code relaxed, mostly from a learned potential's proposal. Each element's binding energies are tied to one measured line, so the functionals' agreement on their size shows little, and it's their changes between members that test them. The runs have a frozen core, and on our test molecules r²SCAN's 2p shifts of Al, Si, P and S were on average 6 to 7% larger than all-electron PySCF's, by up to 0.6 eV, and some metals' were off by as large a share or more. A small shift whose initial- and final-state parts nearly cancel can be off by a larger one. A member with unlike atoms of an element gives the sort that its note names. Unless the quantity names an element, that atom can be of another element from one member to the next, as the one that binds comes first. Outside metals each face has its own zero, its vacuum level, so a change of binding energy between faces includes that of their potentials, and spectra wouldn't show it as it stands. Members can differ in their site and coverage, and their own records have the known errors."], "members": [{"member": "SiH3(NMe2)", "note": "2p3/2 of Si in SiH3(NMe2), bonded to 3 H and N, and to O of the surface; its sort is unchecked against measurements", "r²SCAN": 106.73, "HSE06": 106.84, "PBEsol": 106.58}, {"member": "SiH(NMe2)3", "note": "2p3/2 of Si in SiH(NMe2)3, bonded to H and 3 N, and to O of the surface; its sort is unchecked against measurements", "r²SCAN": 107.0, "HSE06": 107.13, "PBEsol": 106.82}], "agreement": {"margin": 0.1, "all methods": {"on_each_member's_sign": {"agree": 2, "disagree": 0}, "on_each_pair's_order": {"agree": 1, "disagree": 0}}, "HSE06 against r²SCAN": {"on_each_member's_sign": {"agree": 2, "disagree": 0}, "on_each_pair's_order": {"agree": 1, "disagree": 0}, "mean_difference": 0.12, "mean_absolute_difference_as_percent_of_the_mean_size": 0.1, "mean_absolute_difference_in_changes_between_members_as_percent_of_their_mean_size": 7.4}, "PBEsol against r²SCAN": {"on_each_member's_sign": {"agree": 2, "disagree": 0}, "on_each_pair's_order": {"agree": 1, "disagree": 0}, "mean_difference": -0.165, "mean_absolute_difference_as_percent_of_the_mean_size": 0.2, "mean_absolute_difference_in_changes_between_members_as_percent_of_their_mean_size": 11.1}}}, {"quantity": "shift of the named atom's line from the free molecule's, in eV", "methods_and_checks": ["Plane-wave PAW DFT in VASP 6.6.1, as the difference of total energies with and without a core hole, corrected on a surface for the hole's periodic images. Each functional takes the same structure, which r²SCAN+rVV10 in our DFT code relaxed, mostly from a learned potential's proposal. Each element's binding energies are tied to one measured line, so the functionals' agreement on their size shows little, and it's their changes between members that test them. The runs have a frozen core, and on our test molecules r²SCAN's 2p shifts of Al, Si, P and S were on average 6 to 7% larger than all-electron PySCF's, by up to 0.6 eV, and some metals' were off by as large a share or more. A small shift whose initial- and final-state parts nearly cancel can be off by a larger one. A member with unlike atoms of an element gives the sort that its note names. Unless the quantity names an element, that atom can be of another element from one member to the next, as the one that binds comes first. Outside metals each face has its own zero, its vacuum level, so a change of binding energy between faces includes that of their potentials, and spectra wouldn't show it as it stands. Members can differ in their site and coverage, and their own records have the known errors."], "members": [{"member": "SiH3(NMe2)", "note": "2p3/2 of Si in SiH3(NMe2), bonded to 3 H and N, and to O of the surface; counted from free SiH3(NMe2)'s Si bonded to 3 H and N; its sort is unchecked against measurements", "r²SCAN": 0.02, "HSE06": 0.11, "PBEsol": -0.1}, {"member": "SiH(NMe2)3", "note": "2p3/2 of Si in SiH(NMe2)3, bonded to H and 3 N, and to O of the surface; counted from free SiH(NMe2)3's Si bonded to H and 3 N; its sort is unchecked against measurements", "r²SCAN": 0.84, "HSE06": 0.92, "PBEsol": 0.73}], "agreement": {"margin": 0.1, "all methods": {"on_each_member's_sign": {"agree": 1, "disagree": 0, "too_close_to_tell": 1}, "on_each_pair's_order": {"agree": 1, "disagree": 0}}, "HSE06 against r²SCAN": {"on_each_member's_sign": {"agree": 1, "disagree": 0, "too_close_to_tell": 1}, "on_each_pair's_order": {"agree": 1, "disagree": 0}, "mean_difference": 0.085, "mean_absolute_difference_as_percent_of_the_mean_size": 19.8, "mean_absolute_difference_in_changes_between_members_as_percent_of_their_mean_size": 1.2}, "PBEsol against r²SCAN": {"on_each_member's_sign": {"agree": 1, "disagree": 0, "too_close_to_tell": 1}, "on_each_pair's_order": {"agree": 1, "disagree": 0}, "mean_difference": -0.115, "mean_absolute_difference_as_percent_of_the_mean_size": 26.7, "mean_absolute_difference_in_changes_between_members_as_percent_of_their_mean_size": 1.2}}}, {"quantity": "N 1s binding energy from the clean face's vacuum level, in eV", "methods_and_checks": ["Plane-wave PAW DFT in VASP 6.6.1, as the difference of total energies with and without a core hole, corrected on a surface for the hole's periodic images. Each functional takes the same structure, which r²SCAN+rVV10 in our DFT code relaxed, mostly from a learned potential's proposal. Each element's binding energies are tied to one measured line, so the functionals' agreement on their size shows little, and it's their changes between members that test them. The runs have a frozen core, and on our test molecules r²SCAN's 2p shifts of Al, Si, P and S were on average 6 to 7% larger than all-electron PySCF's, by up to 0.6 eV, and some metals' were off by as large a share or more. A small shift whose initial- and final-state parts nearly cancel can be off by a larger one. A member with unlike atoms of an element gives the sort that its note names. Unless the quantity names an element, that atom can be of another element from one member to the next, as the one that binds comes first. Outside metals each face has its own zero, its vacuum level, so a change of binding energy between faces includes that of their potentials, and spectra wouldn't show it as it stands. Members can differ in their site and coverage, and their own records have the known errors."], "members": [{"member": "SiH3(NMe2)", "note": "1s of N in SiH3(NMe2), bonded to 2 C and Si, and to Zn of the surface; its sort is unchecked against measurements", "r²SCAN": 404.51, "HSE06": 404.61, "PBEsol": 404.65}, {"member": "SiH(NMe2)3", "note": "1s of N in SiH(NMe2)3, bonded to 2 C and Si, and to Ga of the surface; its sort is unchecked against measurements", "r²SCAN": 405.04, "HSE06": 405.17, "PBEsol": 405.1}], "agreement": {"margin": 0.1, "all methods": {"on_each_member's_sign": {"agree": 2, "disagree": 0}, "on_each_pair's_order": {"agree": 1, "disagree": 0}}, "HSE06 against r²SCAN": {"on_each_member's_sign": {"agree": 2, "disagree": 0}, "on_each_pair's_order": {"agree": 1, "disagree": 0}, "mean_difference": 0.115, "mean_absolute_difference_as_percent_of_the_mean_size": 0.0, "mean_absolute_difference_in_changes_between_members_as_percent_of_their_mean_size": 5.7}, "PBEsol against r²SCAN": {"on_each_member's_sign": {"agree": 2, "disagree": 0}, "on_each_pair's_order": {"agree": 1, "disagree": 0}, "mean_difference": 0.1, "mean_absolute_difference_as_percent_of_the_mean_size": 0.0, "mean_absolute_difference_in_changes_between_members_as_percent_of_their_mean_size": 15.1}}}, {"quantity": "C 1s binding energy from the clean face's vacuum level, in eV", "methods_and_checks": ["Plane-wave PAW DFT in VASP 6.6.1, as the difference of total energies with and without a core hole, corrected on a surface for the hole's periodic images. Each functional takes the same structure, which r²SCAN+rVV10 in our DFT code relaxed, mostly from a learned potential's proposal. Each element's binding energies are tied to one measured line, so the functionals' agreement on their size shows little, and it's their changes between members that test them. The runs have a frozen core, and on our test molecules r²SCAN's 2p shifts of Al, Si, P and S were on average 6 to 7% larger than all-electron PySCF's, by up to 0.6 eV, and some metals' were off by as large a share or more. A small shift whose initial- and final-state parts nearly cancel can be off by a larger one. A member with unlike atoms of an element gives the sort that its note names. Unless the quantity names an element, that atom can be of another element from one member to the next, as the one that binds comes first. Outside metals each face has its own zero, its vacuum level, so a change of binding energy between faces includes that of their potentials, and spectra wouldn't show it as it stands. Members can differ in their site and coverage, and their own records have the known errors."], "members": [{"member": "SiH3(NMe2)", "note": "1s of C in SiH3(NMe2), bonded to 3 H and N; its sort is unchecked against measurements", "r²SCAN": 291.16, "HSE06": 291.22, "PBEsol": 291.1}, {"member": "SiH(NMe2)3", "note": "1s of C in SiH(NMe2)3, bonded to 3 H and N; its sort is unchecked against measurements", "r²SCAN": 291.4, "HSE06": 291.48, "PBEsol": 291.28}], "agreement": {"margin": 0.1, "all methods": {"on_each_member's_sign": {"agree": 2, "disagree": 0}, "on_each_pair's_order": {"agree": 1, "disagree": 0}}, "HSE06 against r²SCAN": {"on_each_member's_sign": {"agree": 2, "disagree": 0}, "on_each_pair's_order": {"agree": 1, "disagree": 0}, "mean_difference": 0.07, "mean_absolute_difference_as_percent_of_the_mean_size": 0.0, "mean_absolute_difference_in_changes_between_members_as_percent_of_their_mean_size": 8.3}, "PBEsol against r²SCAN": {"on_each_member's_sign": {"agree": 2, "disagree": 0}, "on_each_pair's_order": {"agree": 1, "disagree": 0}, "mean_difference": -0.09, "mean_absolute_difference_as_percent_of_the_mean_size": 0.0, "mean_absolute_difference_in_changes_between_members_as_percent_of_their_mean_size": 25.0}}}, {"quantity": "shift from the substrate's own line, of a surface atom that the species has changed, in eV", "methods_and_checks": ["Plane-wave PAW DFT in VASP 6.6.1, as the difference of total energies with and without a core hole, corrected on a surface for the hole's periodic images. Each functional takes the same structure, which r²SCAN+rVV10 in our DFT code relaxed, mostly from a learned potential's proposal. Each element's binding energies are tied to one measured line, so the functionals' agreement on their size shows little, and it's their changes between members that test them. The runs have a frozen core, and on our test molecules r²SCAN's 2p shifts of Al, Si, P and S were on average 6 to 7% larger than all-electron PySCF's, by up to 0.6 eV, and some metals' were off by as large a share or more. A small shift whose initial- and final-state parts nearly cancel can be off by a larger one. A member with unlike atoms of an element gives the sort that its note names. Unless the quantity names an element, that atom can be of another element from one member to the next, as the one that binds comes first. Outside metals each face has its own zero, its vacuum level, so a change of binding energy between faces includes that of their potentials, and spectra wouldn't show it as it stands. Members can differ in their site and coverage, and their own records have the known errors."], "members": [{"member": "SiH3(NMe2)", "note": "2p3/2 of surface Zn bonded to 3 O, and to N of the species; its sort is unchecked against measurements", "r²SCAN": 0.16, "HSE06": 0.14, "PBEsol": 0.19}, {"member": "SiH(NMe2)3", "note": "1s of surface O bonded to Zn and Ga, and to Si of the species; its sort is unchecked against measurements", "r²SCAN": -0.16, "HSE06": -0.18, "PBEsol": -0.11}], "agreement": {"margin": 0.1, "all methods": {"on_each_member's_sign": {"agree": 2, "disagree": 0}, "on_each_pair's_order": {"agree": 1, "disagree": 0}}, "HSE06 against r²SCAN": {"on_each_member's_sign": {"agree": 2, "disagree": 0}, "on_each_pair's_order": {"agree": 1, "disagree": 0}, "mean_difference": -0.02, "mean_absolute_difference_as_percent_of_the_mean_size": 12.5, "mean_absolute_difference_in_changes_between_members_as_percent_of_their_mean_size": 0.0}, "PBEsol against r²SCAN": {"on_each_member's_sign": {"agree": 2, "disagree": 0}, "on_each_pair's_order": {"agree": 1, "disagree": 0}, "mean_difference": 0.04, "mean_absolute_difference_as_percent_of_the_mean_size": 25.0, "mean_absolute_difference_in_changes_between_members_as_percent_of_their_mean_size": 6.3}}}]}